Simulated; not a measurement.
{"formula": "NiIr", "space_group": "P4/mmm", "property": "relaxed structure and formation energy", "method": {"name": "r²SCAN", "program": "our DFT code", "known_error": "On magnetic metals in our tests, it missed measured formation enthalpies by 0.08 eV per atom and volumes by 2% on average. Its competing phases and elements may have used any of our builds. Put on one zero, their energies agreed within 0.13 meV per atom in nine of ten, but about one magnetic run in fifty ended in another state."}, "notes": ["A learned potential took the relaxation's first steps, and DFT finished it. No distortion of lower symmetry was looked for, except any that an order of spins or orbitals brings, so the crystal may be unstable against one.", "The values with spin–orbit coupling rest on a further run, with no atom moved and the spins started along c. All the others leave it out. In our tests on six compounds, our DFT code and VASP differed by 0.01 eV per atom on average in the coupling's effect on the formation energy.", "The hull is built from a list of measured and predicted phases of these elements, in the same method. Most of those were relaxed by a learned potential and then loosely by DFT, which in a few left the potential's cell as it was.", "In our tests the cohesive energies of 22 transition metals missed by 0.4 eV per atom on average, and a compound carries its elements' errors in proportion.", "The states at the Fermi level are averaged over about 0.1 eV.", "The formation energy is relative to ferromagnetic fcc Ni and fcc Ir."], "caution": "Some of these results are doubtful; see the notes after them.", "structure": {"cell": {"a": 2.653, "c": 3.541}, "sites": [["Ni", "1a", 0, 0, 0], ["Ir", "1d", 0.5, 0.5, 0.5]], "relaxed_in": "r²SCAN", "before_relaxation": {"source": "a calculated one from the Alexandria database", "space_group": "P4/mmm", "cell": {"a": 2.67, "c": 3.586}, "sites": [["Ni", "1a", 0, 0, 0], ["Ir", "1d", 0.5, 0.5, 0.5]]}}, "values": {"formation_energy_eV_per_atom": 0.05, "energy_above_hull_meV_per_atom": 71, "cohesive_energy_eV_per_atom": 5.84, "band_gap_eV": 0.0, "states_at_fermi_level_per_eV_per_atom": 0.86, "unenhanced_sommerfeld_coefficient_mJ_per_K2_per_mol_of_atoms": 2.03, "density_g_per_cm3": 16.72, "volume_Å3_per_atom": 12.46, "magnetic_order": "antiferromagnetic", "kind_of_order_is_decided_in_this_method": true, "net_moment_μB_per_formula_unit": 0.0, "formation_energy_with_spin_orbit_eV_per_atom": 0.033, "band_gap_with_spin_orbit_eV": 0.0, "states_at_fermi_level_with_spin_orbit_per_eV_per_atom": 0.91, "dimensions_of_bonding": 3, "is_polar": false, "nearest_neighbours_Å": {"Ni–Ir": 2.58}, "neighbours": {"Ni": "8 Ir at 2.58 Å and 4 Ni at 2.65 Å [cuboctahedron]", "Ir": "8 Ni at 2.58 Å and 4 Ir at 2.65 Å [cuboctahedron]"}, "lowest_mixture_of_other_formulas": [{"formula": "NiIr2", "space_group": "Immm", "share_of_atoms": 0.75, "formation_energy_eV_per_atom": -0.007, "structure_is_from": "Alexandria"}, {"formula": "Ni", "share_of_atoms": 0.25}], "energy_above_that_mixture_meV_per_atom": 55}, "notes_on_the_results": {"notes": ["The crystal lies 71 meV per atom above another structure of this formula, one from Alexandria in space group I4_1/amd. That structure has a formation energy of −0.021 eV per atom and 12.4 Å³ per atom, and is listed with 4 atoms in its primitive cell. On its own mesh of k-points, that structure's gap is zero in r²SCAN.", "The relaxed crystal is itself among the listed phases, one built by analogy with a form of MnIr.", "DFT often gives a metal weak moments that the real one lacks, so this one's may not be real.", "Spin–orbit coupling takes its largest spin moment from 0.54 to 0.37 μB."]}, "run_times": {"relaxation_and_ground_state": ["The learned potential PET-OMat, first guess at the structure, which DFT may not use (2 atoms): 8 s on 4 vCPUs (Intel Xeon).", "Our DFT code, r²SCAN single point, 9 runs: from 6 s (2 atoms, 360 k-points, spin-polarised) to 16 s (4 atoms, 1,024 k-points, spin-polarised, light settings) on 4 vCPUs (AMD EPYC), summing to 92 s.", "Our DFT code, r²SCAN relaxation, 5 runs: from 12 s (2 atoms, 3,380 k-points, 5 steps) to 28 s (2 atoms, 9,000 k-points, 6 steps) on 4 vCPUs (AMD EPYC), summing to 96 s.", "Our DFT code, r²SCAN relaxation (4 atoms, 4,500 k-points, spin-polarised, 4 steps): 15 s on 16 vCPUs (AMD EPYC).", "Our DFT code, r²SCAN single point with band energies (4 atoms, 4,500 k-points, bands at 392 k-points, spin-polarised): 14 s on 16 vCPUs (AMD EPYC).", "Our DFT code, r²SCAN single point with density of states (4 atoms, 15×15×15 k-mesh, spin-polarised): 13 s on 16 vCPUs (AMD EPYC).", "Our DFT code, r²SCAN+SOC single point with density of states (4 atoms, 15×15×15 k-mesh): 28 s on 16 vCPUs (AMD EPYC).", "Together these used 32 vCPU-minutes."]}}